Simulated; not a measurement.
{"formula": "Ca2CuAu4Al3", "space_group": "P-4m2", "property": "electric field gradients and quadrupole couplings", "method": {"name": "r²SCAN", "program": "dft", "known_error": "In our tests on 74 crystals, 83 quadrupole couplings of various elements lay typically 10% from the measured ones, and within 25% four times in five, though small ones can be far off."}, "notes": ["Spin–orbit coupling is left out, which can move the gradients at and beside Au. In our tests it moved some heavy elements' by next to nothing, and Bi's in Bi₂Se₃ by over half."], "caution": "Some of these results are doubtful; see the notes after them.", "values": {"sites": null}, "structure": {"cell": {"a": 4.362, "c": 10.455}, "sites": [["Ca", "2g", 0, 0.5, 0.2454], ["Cu", "1a", 0, 0, 0], ["Au", "1c", 0.5, 0.5, 0.5], ["Au", "1d", 0, 0, 0.5], ["Au", "2g", 0, 0.5, 0.8667], ["Al", "1b", 0.5, 0.5, 0], ["Al", "2g", 0, 0.5, 0.6289]], "relaxed_in": "r²SCAN", "starting_structure": "a calculated one from the Alexandria database"}, "ground_state": {"method": "r²SCAN", "program": "dft", "energy_above_hull_meV_per_atom": 61, "magnetic_order": "none"}, "notes_on_the_results": {"notes": ["The gradients are for atoms at rest. Vzz is the tensor's principal value of largest size, in 10²¹ V/m², and η its asymmetry. C_Q is the size of eQVzz/h, for ¹⁹⁷Au, which has spin 3/2 and Q = +547 mb (Stone, IAEA, INDC(NDS)-0833, 2021). A site's number counts its element's sites in the structure's order. None is given as a value, since a gradient at Au didn't settle.", "The gradient at Au1 didn't settle, since its Vzz of about +1.62 changes by 0.67 on a coarser mesh of k-points.", "The gradient at Au2 didn't settle, since its Vzz of about −0.04 changes by 0.32 on a coarser mesh of k-points.", "At Au3, Vzz = +11.0 at right angles to c and η = 0.11, so ¹⁹⁷Au has C_Q = 146 MHz and its NQR line at 73.0 MHz.", "By Löwdin's projections, Au3's d orbitals hold 9.63 electrons, and dxy + dx²−y² − (dxz + dyz)/2 − dz² is −0.06, with z along the axis of Vzz. These counts move charge from anions to cations, so they compare only between sites with like neighbours, and to about 0.03 electron. A positive imbalance makes Vzz more positive, but uneven p orbitals, which aren't counted, often outweigh it.", "Vzz at other sites: Ca +0.68, Cu +1.48, Al1 −0.60, Al2 −0.59.", "At another element's site that isn't called unsure, a coarser mesh of k-points may change the gradient by up to a quarter, or by 0.04 × 10²¹ V/m² where it is small."]}, "run_times": {"this_property": ["r²SCAN single point with electric field gradients, 2 runs (10 atoms, 800 eV cutoff): 60 s (968 k-points) and 1.7 min (1,960 k-points) on 16 vCPUs (AMD EPYC).", "r²SCAN single point (10 atoms, 432 k-points): 30 s on 4 vCPUs (AMD EPYC).", "Together these used 45 vCPU-minutes."]}}